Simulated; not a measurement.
{"formula": "SnGeS2", "space_group": "P2_1/m", "property": "Mössbauer parameters", "of": {"nucleus": "119Sn"}, "method": {"name": "r²SCAN+rVV10", "program": "dft", "known_error": "In our tests its isomer shifts missed 27 measured ones by 0.12 mm/s on average, and its splittings were typically a quarter off, and too large for tin(II)."}, "notes": ["The parameters are for atoms at rest. Velocities are for the γ ray of 23.87 keV. The splitting has the sign of eQVzz, for the excited level's tabulated quadrupole moment Q of −132 mb (Stone, IAEA, INDC(NDS)-0833, 2021).", "The isomer shift is against CaSnO₃ or SnO₂, from the density at the nucleus by a straight line that is fitted to the measured shifts of 27 sites. How well it ranks similar crystals hasn't been tested.", "Spin–orbit coupling is left out, which can move the gradients at and beside Sn. In our tests it moved some heavy elements' by next to nothing, and Bi's in Bi₂Se₃ by over half."], "caution": "The crystal's structure or ground state is in some doubt; see the notes after the results.", "structure": {"cell": {"a": 4.435, "b": 3.782, "c": 10.923, "beta": 90.21}, "sites": [["Sn", "2e", 0.1211, 0.25, 0.1258], ["Ge", "2e", 0.3606, 0.25, 0.6179], ["S", "2e", -0.0091, 0.25, 0.3589], ["S", "2e", 0.4813, 0.25, 0.8371]], "relaxed_in": "r²SCAN+rVV10", "starting_structure": "a calculated one from the Open Quantum Materials Database"}, "values": {"sites": {"Sn": {"isomer_shift_mm_per_s": 3.23, "quadrupole_splitting_mm_per_s": 1.23, "Vzz_1e21_V_per_m2": -14.7, "asymmetry": 0.17, "Vzz_axis": "at 45° to its shortest bond (to S)"}}}, "ground_state": {"method": "r²SCAN+rVV10", "program": "dft", "energy_above_hull_meV_per_atom": 30, "magnetic_order": "none"}, "notes_on_the_results": {"notes": ["By Löwdin's projections, Sn's valence shell holds 1.75 s and 1.82 p electrons, of which the p orbital along the axis of Vzz holds 0.73 electrons, and the two across it 0.54 each on average. These counts move charge from anions to cations, so they compare only between sites with like neighbours, and to about 0.03 electron. In our tests an imbalance of under 0.2 electron followed the gradient poorly. In a few test crystals an s electron was worth about +3.6 mm/s of shift, and a p electron −0.4.", "The remaining notes are on the crystal's structure and ground state.", "Another structure of this formula, one from OQMD in space group Pmc2_1, lies 10 meV per atom below the crystal.", "At its size, the gap in r²SCAN+rVV10 is typically 20 to 40% too narrow, by our tests, and can be under half the real one."]}, "run_times": {"this_property": ["r²SCAN+rVV10 single point with electric field gradients (8 atoms, 200 k-points): 19 s on 4 vCPUs (AMD EPYC).", "r²SCAN+rVV10 single point (8 atoms, 200 k-points): 22 s on 4 vCPUs (AMD EPYC).", "Together these used 2.7 vCPU-minutes."]}}